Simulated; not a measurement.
{"formula": "La2CoTiO6", "space_group": "P2_1/c", "property": "magnetic ground state among collinear orders", "method": {"name": "r²SCAN+U (U = 2.3 eV on Co and 1.4 eV on Ti)", "program": "dft", "known_error": "On oxides and halides with a U in our tests, it told rightly whether a magnet has a net moment or is an antiferromagnet in 158 of 184, missed measured ordered moments by 0.3 μB on average, and gave an order to 10 of 11 that really have none. Its competing phases and elements may have used one too. Put on one zero, their energies agreed within 0.13 meV per atom in nine of ten, but about one magnetic run in fifty ended in another state."}, "notes": ["The moments are spins alone, and a site's is that within a sphere whose radius is about 0.4 of its atom's shortest bond.", "A label such as O2 counts that element's sites, in the structure's order.", "In our tests on oxides, the gap in r²SCAN with a U missed measured ones by 0.5 eV on average, and was about as often too wide as too narrow."], "caution": "Some of these results are doubtful; see the notes after them.", "values": {"magnetic_order": "antiferromagnetic", "kind_of_order_is_decided_in_this_method": true, "net_moment_μB_per_formula_unit": 0.0, "site_moments_μB": {"Co": [2.61, -2.61], "O2": [0.03, -0.03], "O3": [0.03, -0.03]}, "list_of_orders": [{"order": "the ground state's order (spins opposed in all of the Co–Co pairs at 5.56 Å, half at 5.59 Å and none at 5.64 Å)", "energy_meV_per_magnetic_atom": -4.1}, {"order": "spins opposed in none of the Co–Co pairs at 5.56 Å, half at 5.59 Å and all at 5.64 Å", "energy_meV_per_magnetic_atom": -2.2}, {"order": "spins opposed in none of the Co–Co pairs at 5.56 Å, half at 5.59 Å and none at 5.64 Å", "energy_meV_per_magnetic_atom": -1.1}, {"order": "parallel spins", "energy_meV_per_magnetic_atom": 0}]}, "structure": {"cell": {"a": 5.561, "b": 5.64, "c": 9.644, "beta": 125.1}, "sites": [["La", "4e", 0.2578, 0.0412, 0.7494], ["Co", "2a", 0, 0, 0], ["Ti", "2d", 0.5, 0, 0.5], ["O", "4e", 0.1771, 0.0213, 0.2587], ["O", "4e", 0.2614, 0.7025, 0.0418], ["O", "4e", 0.3445, 0.2192, 0.0452]], "relaxed_in": "r²SCAN+U (U = 2.3 eV on Co and 1.4 eV on Ti)", "starting_structure": "a calculated one from the Open Quantum Materials Database"}, "ground_state": {"method": "r²SCAN+U", "program": "dft", "energy_above_hull_meV_per_atom": 0}, "notes_on_the_results": {"notes": ["By their coarse meshes of k-points, the list's energies can be several meV off.", "Learned potentials relaxed some other structures of this formula and put them higher, and DFT didn't calculate them, so one may still be lower.", "Spins are opposed in all of the Co–Co pairs at 5.56 Å and in half at 5.59 Å. The spins form alternating (100) layers, 4.6 Å apart.", "This is the lowest state found from nine collinear starts. The list's distances and energies, per Co, are from rougher runs with fewer k-points, on the structure relaxed from parallel spins. With the full k-points, and relaxed only where that promised a gain, this state lies 4.1 meV per Co below parallel spins. Relaxing this order promised next to no gain, so its structure is the one to which the parallel start relaxed. The list leaves out further states, from +0.2 up.", "The electrons with a U may settle in several states, and this is the lowest that a search found in this cell."]}}